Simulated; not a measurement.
{"formula": "C2H10Cl4CuN2", "space_group": "P2_1/c", "property": "electric field gradients and quadrupole couplings", "method": {"name": "r²SCAN+rVV10", "program": "dft", "known_error": "In our tests on 74 crystals, none a known magnet or with a U, 83 quadrupole couplings lay typically 10% from the measured ones, but small ones can be far off, and in four salts with nearly degenerate d orbitals Fe's Mössbauer splittings were mostly 1.6 to 3 times too large."}, "notes": ["The gradients are for atoms at rest. Vzz is the tensor's principal value of largest size. A coupling is the size of eQVzz/h, for the isotope's tabulated quadrupole moment Q (Stone, IAEA, INDC(NDS)-0833, 2021). A site's number counts its element's sites in the structure's order.", "The gradients are those of the magnetic state, whose order, uneven filling of the orbitals or slight distortion can give a site a gradient or an asymmetry that the structure's symmetry forbids. Where it makes a site's atoms differ, the largest is given. An NQR line leaves out the hyperfine field of that order, which would split it.", "Our tests had no ²H, and no ¹⁴N in a molecule. Where water or a CH₃, NH₃ or NH₄ group turns, a measured coupling is an average, and can be far smaller.", "The remaining notes are on the crystal's structure and ground state.", "r²SCAN binds monovalent Cu in halides too weakly against divalent Cu and the metal, by 0.3 to 0.5 eV for each Cu atom in our tests against measurement. So it makes the real CuCl, CuBr and CuI unstable, and halides with less Cu too stable.", "Without a U, the gap in r²SCAN+rVV10 of a compound with moments on an open d shell can be several times too narrow.", "r²SCAN+rVV10 can choose the wrong magnetic order, or give one to a crystal that really has none."], "structure": {"cell": {"a": 8.064, "b": 7.324, "c": 7.003, "beta": 88.11}, "sites": [["N", "4e", 0.2677, 0.023, 0.5004], ["H", "4e", 0.1779, 0.5467, 0.9269], ["H", "4e", 0.2398, 0.0127, 0.6446], ["H", "4e", 0.2611, 0.1602, 0.4658], ["H", "4e", 0.4324, 0.6973, 0.9994], ["H", "4e", 0.4501, 0.5522, 0.7968], ["Cu", "2a", 0, 0, 0], ["C", "4e", 0.4335, 0.5553, 0.952], ["Cl", "4e", 0.0345, 0.7132, 0.7358], ["Cl", "4e", 0.2836, 0.0395, 0.9725]], "relaxed_in": "r²SCAN+rVV10", "starting_structure": "a calculated one from the Materials Project"}, "values": {"sites": {"N": {"Vzz_1e21_V_per_m2": 2.24, "asymmetry": 0.16, "isotope": "14N", "quadrupole_coupling_size_MHz": 1.11, "highest_NQR_line_MHz": 0.874}, "H1": {"Vzz_1e21_V_per_m2": 2.68, "asymmetry": 0.04, "isotope": "2H", "quadrupole_coupling_size_MHz": 0.185, "highest_NQR_line_MHz": 0.141}, "H2": {"Vzz_1e21_V_per_m2": 2.9, "asymmetry": 0.03, "isotope": "2H", "quadrupole_coupling_size_MHz": 0.2, "highest_NQR_line_MHz": 0.152}, "H3": {"Vzz_1e21_V_per_m2": 2.72, "asymmetry": 0.04, "isotope": "2H", "quadrupole_coupling_size_MHz": 0.188, "highest_NQR_line_MHz": 0.143}, "H4": {"Vzz_1e21_V_per_m2": 2.6, "asymmetry": 0.07, "isotope": "2H", "quadrupole_coupling_size_MHz": 0.18, "highest_NQR_line_MHz": 0.138}, "H5": {"Vzz_1e21_V_per_m2": 2.59, "asymmetry": 0.06, "isotope": "2H", "quadrupole_coupling_size_MHz": 0.179, "highest_NQR_line_MHz": 0.137}, "Cu": {"Vzz_1e21_V_per_m2": -10.4, "asymmetry": 0.03, "Vzz_axis": "at 90° to its shortest bond (to Cl)", "isotope": "63Cu", "quadrupole_coupling_size_MHz": 55.4, "highest_NQR_line_MHz": 27.7}, "C": {"Vzz_1e21_V_per_m2": 3.73, "asymmetry": 0.4}, "Cl1": {"Vzz_1e21_V_per_m2": 13.2, "asymmetry": 0.33, "isotope": "35Cl", "quadrupole_coupling_size_MHz": 26.2, "highest_NQR_line_MHz": 13.3}, "Cl2": {"Vzz_1e21_V_per_m2": 11.0, "asymmetry": 0.19, "isotope": "35Cl", "quadrupole_coupling_size_MHz": 21.8, "highest_NQR_line_MHz": 11.0}}}, "ground_state": {"method": "r²SCAN+rVV10", "program": "dft", "energy_above_hull_meV_per_atom": 54, "magnetic_order": "antiferromagnetic"}, "notes_on_the_results": {"notes": ["Among the atoms of Cu, Vzz lies along 2 different directions.", "By Löwdin's projections, Cu's d orbitals hold 9.43 electrons, and dxy + dx²−y² − (dxz + dyz)/2 − dz² is −0.46, with z along the axis of Vzz. These counts move charge from anions to cations, so they compare only between sites with like neighbours, and to about 0.03 electron. A positive imbalance makes Vzz more positive, but uneven p orbitals, which aren't counted, often outweigh it."]}, "run_times": {"this_property": ["r²SCAN+rVV10 single point with electric field gradients (76 atoms, 48 k-points, spin-polarised): 79 s on 16 vCPUs (AMD EPYC).", "r²SCAN+rVV10 single point (76 atoms, 48 k-points, spin-polarised): 1.7 min on 16 vCPUs (AMD EPYC).", "Together these used 49 vCPU-minutes."]}}